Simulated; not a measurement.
{"formula": "YCuO2", "space_group": "P6_3/mmc", "property": "electric field gradients and quadrupole couplings", "method": {"name": "r²SCAN", "program": "dft", "known_error": "In our tests on 74 crystals, 83 quadrupole couplings of various elements lay typically 10% from the measured ones, and within 25% four times in five, though small ones can be far off."}, "notes": ["The gradients are for atoms at rest. Vzz is the tensor's principal value of largest size. A coupling is the size of eQVzz/h, for the isotope's tabulated quadrupole moment Q (Stone, IAEA, INDC(NDS)-0833, 2021).", "The remaining notes are on the crystal's structure and ground state.", "r²SCAN binds monovalent Cu in oxides too weakly against divalent Cu and the metal, by about 0.1 eV for each Cu atom in our test against measurement. So it makes Cu₂O unstable against CuO and Cu, though the real one is stable.", "r²SCAN puts Cu's and Ag's filled d levels too high, so such a compound's gap is typically 0.8 to 1.5 eV too narrow, and can close."], "structure": {"cell": {"a": 3.533, "c": 11.329}, "sites": [["Y", "2a", 0, 0, 0], ["Cu", "2c", "1/3", "2/3", 0.25], ["O", "4f", "1/3", "2/3", 0.0904]], "relaxed_in": "r²SCAN", "starting_structure": "a calculated one from the Materials Project"}, "values": {"sites": {"Y": {"Vzz_1e21_V_per_m2": 11.8, "asymmetry": 0.0}, "Cu": {"Vzz_1e21_V_per_m2": -9.05, "asymmetry": 0.0, "Vzz_axis": "along c (towards a neighbouring O)", "isotope": "63Cu", "quadrupole_coupling_size_MHz": 48.2, "highest_NQR_line_MHz": 24.1}, "O": {"Vzz_1e21_V_per_m2": 4.63, "asymmetry": 0.0, "isotope": "17O", "quadrupole_coupling_size_MHz": 2.86, "highest_NQR_line_MHz": 0.859}}}, "ground_state": {"method": "r²SCAN", "program": "dft", "energy_above_hull_meV_per_atom": 20, "magnetic_order": "none"}, "notes_on_the_results": {"notes": ["By Löwdin's projections, Cu's d orbitals hold 9.63 electrons, and dxy + dx²−y² − (dxz + dyz)/2 − dz² is +0.33, with z along the axis of Vzz. These counts move charge from anions to cations, so they compare only between sites with like neighbours, and to about 0.03 electron. A positive imbalance makes Vzz more positive, but uneven p orbitals, which aren't counted, often outweigh it."]}, "run_times": {"this_property": ["r²SCAN single point with electric field gradients (8 atoms, 484 k-points): 5 s on 4 vCPUs (AMD EPYC).", "r²SCAN single point (8 atoms, 484 k-points): 7 s on 4 vCPUs (AMD EPYC).", "Together these used 48 vCPU-seconds."]}}